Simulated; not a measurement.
{"formula": "Ba2AgF6", "space_group": "Cmce", "property": "relaxed structure and formation energy", "method": {"name": "r²SCAN", "program": "dft", "known_error": "On oxides and halides in our tests, it missed measured formation enthalpies by 0.07 eV per atom and volumes by 1% on average. Its competing phases and elements may have used any of our builds. Put on one zero, their energies agreed within 0.13 meV per atom in nine of ten, but about one magnetic run in fifty ended in another state."}, "notes": ["The hull is built from a list of measured and predicted phases of these elements, in the same method. Most of those were relaxed by a learned potential and then loosely by DFT, which in a few left the potential's cell as it was.", "In our tests the cohesive energies of 22 transition metals missed by 0.4 eV per atom on average, and a compound carries its elements' errors in proportion.", "A label such as F1 counts that element's sites, in the structure's order.", "The formation energy is relative to fcc Ag, bcc Ba and F₂ molecules.", "Our list of phases has no other structure of this formula, so none was compared.", "r²SCAN can choose the wrong magnetic order, or give one to a crystal that really has none."], "caution": "Some of these results are doubtful; see the notes after them.", "values": {"formation_energy_eV_per_atom": -3.223, "energy_above_hull_meV_per_atom": 14, "cohesive_energy_eV_per_atom": 4.58, "band_gap_eV": 1.06, "gap_is_direct": false, "least_direct_gap_eV": 1.34, "density_g_per_cm3": 5.61, "volume_Å3_per_atom": 16.34, "magnetic_order": "ferromagnetic", "kind_of_order_is_decided_in_this_method": false, "net_moment_μB_per_formula_unit": 1.0, "dimensions_of_bonding": 3, "is_polar": false, "nearest_neighbours_Å": {"Ag–F": 2.07, "Ba–F": 2.61}, "neighbours": {"Ag": "6 F (2 at 2.07, 2 at 2.12 and 2 at 2.46 Å) [AgF₆ octahedron, uneven bonds]", "Ba": "10 F at 2.61 to 3.09 Å [1 more F at 3.36 Å]", "F1": "1 Ag at 2.07 Å and 4 Ba (2 at 3.07 and 2 at 3.09 Å)", "F2": "4 Ba (2 at 2.61 and 2 at 2.63 Å)", "F3": "2 Ag at 2.12 and 2.46 Å (141° apart) and 2 Ba at 2.84 Å"}, "shortest_distances_of_other_pairs_Å": {"Ag–Ba": 3.92}, "lowest_mixture_of_other_formulas": [{"formula": "BaAgF4", "space_group": "I4/mcm", "share_of_atoms": 0.667, "formation_energy_eV_per_atom": -2.764, "structure_is_from": "OQMD"}, {"formula": "BaF2", "space_group": "Fm-3m", "share_of_atoms": 0.333, "formation_energy_eV_per_atom": -4.183, "structure_is_from": "the Materials Project"}], "energy_above_that_mixture_meV_per_atom": 14}, "structure": {"cell": {"a": 15.765, "b": 6.094, "c": 6.123}, "sites": [["Ag", "4a", 0, 0, 0], ["Ba", "8d", 0.344, 0, 0], ["F", "8d", 0.1311, 0, 0], ["F", "8e", 0.25, 0.2481, 0.25], ["F", "8f", 0, 0.1829, 0.6422]], "relaxed_in": "r²SCAN", "before_relaxation": {"source": "a guess, made by putting other elements into another crystal's structure, and relaxing or resizing it with learned potentials", "space_group": "Cmce", "cell": {"a": 15.962, "b": 6.021, "c": 6.085}, "sites": [["Ag", "4a", 0, 0, 0], ["Ba", "8d", 0.3446, 0, 0], ["F", "8d", 0.1315, 0, 0], ["F", "8e", 0.25, 0.2494, 0.25], ["F", "8f", 0, 0.1701, 0.6742]]}}, "notes_on_the_results": {"notes": ["A learned potential took the relaxation's first steps, and DFT finished it. Its relaxation looked for no distortion of lower symmetry, except any that an order of spins or orbitals brings. A separate calculation of its harmonic phonons, in the same method, gave an imaginary mode. That may mean that the crystal would distort at 0 K, but in a metal or a magnet it can also be only an error of that calculation. These values are for the structure as given.", "Through its 6 F, Ag shares edges with 8 Ba, and corners with 4 Ag (Ag–F–Ag 141°). Through its 10 F, Ba shares faces with 4 Ba, edges with 4 Ag and 5 Ba, and corners with 4 Ba.", "The magnetic order is undecided, since the lowest states are too close to rank with confidence.", "The band gap runs from the top of the valence bands at Γ in the majority spin to the bottom of the conduction bands at a point near k = (1, 0, 0.33) in the other. The least direct gap within one spin lies at a point near k = (1, 0, 0.27). Here k is in the reciprocal axes of the conventional cell.", "Without a U, the gap in r²SCAN of a compound with moments on an open d shell can be several times too narrow."]}, "run_times": {"relaxation_and_ground_state": ["The learned potential PET-MAD, first guess at the structure, which DFT may not use (18 atoms): 13 s on 4 vCPUs (AMD EPYC).", "r²SCAN single point, 7 runs (18 atoms): from 8 s (36 k-points, light settings) to 25 s (48 k-points, spin-polarised, light settings) on 4 vCPUs (AMD EPYC), summing to 2.2 min.", "r²SCAN single point, 11 runs (spin-polarised): from 10 s (36 atoms, 18 k-points, light settings) to 2.2 min (72 atoms, 72 k-points) on 16 vCPUs (AMD EPYC), summing to 5.9 min.", "r²SCAN relaxation (18 atoms, 75 k-points, spin-polarised, 8 steps): 22 s on 16 vCPUs (AMD EPYC).", "r²SCAN single point with band energies, 3 runs (18 atoms, 288 k-points, spin-polarised): from 29 s (bands at 65 k-points) to 32 s (bands at 15 k-points) on 16 vCPUs (AMD EPYC), summing to 91 s.", "Together these used 2.2 vCPU-hours."]}}